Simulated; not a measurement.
{"material": "amorphous Dy₀.₉Si₀.₁O₁.₃₃N₀.₁₅ on 4H-SiC", "family": "amorphous insulators on GaN and silicon carbide", "design": {"channel": "4H-SiC", "host": "Dy", "guest": "Si", "share": 0.1, "nitrogen": 0.1}, "what": "one periodic stack of amorphous Dy₀.₉Si₀.₁O₁.₃₃N₀.₁₅ and 4H-SiC(0001), with two interfaces", "formula": "Dy35C120H24N7O62Si124", "method": "Quenched from the melt with the learned potential PET-MAD, and partly relaxed in r²SCAN (our DFT code) with the channel's inner planes held. The barriers use this stack's line-up, HSE06 edges for the channel, and dielectric-dependent PBE0 edges for the vibrating glass. The channel is two mirrored halves, whose backs are capped with hydrogen and face each other across a gap.", "check_against_measurements": {"summary": "Barriers for holes were compared with 18 photoemission values from three groups, mostly of simple oxides on GaN. A change of insulator within one group's values was 0.63 eV off, against 1.03 eV for predicting no change, but among the metal oxides alone it was hardly better than predicting no change. Barriers for electrons failed the same check (1.6 eV off, no better than no change), and oxynitrides, the interface's own dipole and the other properties are unchecked.", "properties": {"barrier for holes": {"bar": "missed, with an error in a change of 0.63 eV, where 0.5 was allowed and predicting no change gives 1.03", "least_change_taken_as_resolved": "0.65 eV"}}, "failed": {"barrier for electrons": "an error in a change of 1.63 eV, against a bar of 0.50 and 1.60 for predicting no change"}}, "known_limit": "Against 12 measured cases on GaN and SiC, ten of this method's conduction edges were within about 0.8 eV, as often high as low. MgO's was about 3 eV too low, and that of an oxide of Al and Ti 1.5 eV too high. So a change in the barrier for electrons between insulators was no better than predicting none. Where our DFT code holds a lanthanide's 4f shell in the core, it uses pslibrary's PAW files with an added f projector. That projector was set by agreement with VASP, so a repeat in VASP isn't wholly independent.", "caveats": ["The learned potential treated Dy as Y. DFT has Dy with its 4f shell in the core, so the edges leave out any 4f levels.", "By our own rule, a cell is partly crystallised if its cations' strongest Bragg peak is over half a perfect crystal's. Glassy ones have 0.15 to 0.4 of it, and some lie between.", "The hybrid's gaps of these glasses can miss those of real films by about 2 eV either way. Silica's is 9.9 eV against a measured 8.9 (Afanas'ev and Stesmans, 2000), and MgO's barriers on GaN are 2.3 eV for holes and 0.1 for electrons, against a measured 1.2 and 2.8 (Supardan and colleagues, 2019)."], "quench_ps": 13.8, "partly_crystallised": false, "strongest_bragg_peak_of_the_cations": 0.392, "barriers_ev": {"electrons": 0.283, "holes": 1.317}, "r2scan_gap_at_one_k_point_ev": 1.788, "largest_force_left_ev_angstrom": 1.489, "structure_from_learned_potential": {"lattice_angstrom": [[9.228, 5.328, 0.0], [-9.228, 5.328, 0.0], [0.0, 0.0, 45.632]], "sites_fractional": [["Si", 0.9969, 0.5062, 0.6011], ["Si", 0.1636, 0.8377, 0.6004], ["Si", 0.001, 0.0085, 0.6012], ["Si", 0.163, 0.3383, 0.5988], ["Si", 0.3334, 0.6678, 0.6014], ["Si", 0.3317, 0.1671, 0.5999], ["Si", 0.4938, 0.4914, 0.6044], ["Si", 0.6636, 0.8318, 0.6021], ["Si", 0.5008, 0.0045, 0.603], ["Si", 0.6684, 0.3385, 0.6015], ["Si", 0.8345, 0.6741, 0.6017], ["Si", 0.8344, 0.1742, 0.6013], ["C", 0.1668, 0.6702, 0.5874], ["C", 0.333, 0.0007, 0.5868], ["C", 0.1664, 0.1713, 0.5861], ["C", 0.3338, 0.5024, 0.5871], ["C", 0.4996, 0.8358, 0.5877], ["C", 0.4987, 0.333, 0.5867], ["C", 0.6624, 0.6646, 0.5886], ["C", 0.8306, 0.0022, 0.5879], ["C", 0.6663, 0.169, 0.5871], ["C", 0.8339, 0.5072, 0.5866], ["C", 0.9991, 0.8396, 0.5866], ["C", 0.9971, 0.3391, 0.586], ["Si", 0.1667, 0.6671, 0.5459], ["Si", 0.3338, 0.0002, 0.5457], ["Si", 0.1667, 0.1672, 0.5453], ["Si", 0.3343, 0.5007, 0.5459], ["Si", 0.5001, 0.834, 0.5462], ["Si", 0.4999, 0.3337, 0.5459], ["Si", 0.6654, 0.6656, 0.5466], ["Si", 0.8324, 0.0, 0.5462], ["Si", 0.6663, 0.1667, 0.5461], ["Si", 0.8334, 0.5013, 0.5457], ["Si", 0.9996, 0.8343, 0.5456], ["Si", 0.9988, 0.3344, 0.5453], ["C", 0.1667, 0.5, 0.5317], ["C", 0.3333, 0.8333, 0.5317], ["C", 0.1667, 1.0, 0.5317], ["C", 0.3333, 0.3333, 0.5317], ["C", 0.5, 0.6667, 0.5317], ["C", 0.5, 0.1667, 0.5317], ["C", 0.6667, 0.5, 0.5317], ["C", 0.8333, 0.8333, 0.5317], ["C", 0.6667, 1.0, 0.5317], ["C", 0.8333, 0.3333, 0.5317], ["C", 0.0, 0.6667, 0.5317], ["C", 0.0, 0.1667, 0.5317], ["Si", 0.1667, 0.5, 0.4902], ["Si", 0.3333, 0.8333, 0.4902], ["Si", 0.1667, 1.0, 0.4902], ["Si", 0.3333, 0.3333, 0.4902], ["Si", 0.5, 0.6667, 0.4902], ["Si", 0.5, 0.1667, 0.4902], ["Si", 0.6667, 0.5, 0.4902], ["Si", 0.8333, 0.8333, 0.4902], ["Si", 0.6667, 1.0, 0.4902], ["Si", 0.8333, 0.3333, 0.4902], ["Si", 0.0, 0.6667, 0.4902], ["Si", 0.0, 0.1667, 0.4902], ["C", 0.1667, 0.6667, 0.4764], ["C", 0.3333, 0.0, 0.4764], ["C", 0.1667, 0.1667, 0.4764], ["C", 0.3333, 0.5, 0.4764], ["C", 0.5, 0.8333, 0.4764], ["C", 0.5, 0.3333, 0.4764], ["C", 0.6667, 0.6667, 0.4764], ["C", 0.8333, 0.0, 0.4764], ["C", 0.6667, 0.1667, 0.4764], ["C", 0.8333, 0.5, 0.4764], ["C", 0.0, 0.8333, 0.4764], ["C", 0.0, 0.3333, 0.4764], ["Si", 0.1667, 0.6667, 0.435], ["Si", 0.3333, 0.0, 0.435], ["Si", 0.1667, 0.1667, 0.435], ["Si", 0.3333, 0.5, 0.435], ["Si", 0.5, 0.8333, 0.435], ["Si", 0.5, 0.3333, 0.435], ["Si", 0.6667, 0.6667, 0.435], ["Si", 0.8333, 0.0, 0.435], ["Si", 0.6667, 0.1667, 0.435], ["Si", 0.8333, 0.5, 0.435], ["Si", 0.0, 0.8333, 0.435], ["Si", 0.0, 0.3333, 0.435], ["C", 1.0, 0.5, 0.4213], ["C", 0.1667, 0.8333, 0.4213], ["C", 0.0, 0.0, 0.4213], ["C", 0.1667, 0.3333, 0.4213], ["C", 0.3333, 0.6667, 0.4213], ["C", 0.3333, 0.1667, 0.4213], ["C", 0.5, 0.5, 0.4213], ["C", 0.6667, 0.8333, 0.4213], ["C", 0.5, 1.0, 0.4213], ["C", 0.6667, 0.3333, 0.4213], ["C", 0.8333, 0.6667, 0.4213], ["C", 0.8333, 0.1667, 0.4213], ["Si", 1.0, 0.5, 0.3798], ["Si", 0.1667, 0.8333, 0.3798], ["Si", 0.0, 0.0, 0.3798], ["Si", 0.1667, 0.3333, 0.3798], ["Si", 0.3333, 0.6667, 0.3798], ["Si", 0.3333, 0.1667, 0.3798], ["Si", 0.5, 0.5, 0.3798], ["Si", 0.6667, 0.8333, 0.3798], ["Si", 0.5, 1.0, 0.3798], ["Si", 0.6667, 0.3333, 0.3798], ["Si", 0.8333, 0.6667, 0.3798], ["Si", 0.8333, 0.1667, 0.3798], ["C", 0.1667, 0.6667, 0.366], ["C", 0.3333, 0.0, 0.366], ["C", 0.1667, 0.1667, 0.366], ["C", 0.3333, 0.5, 0.366], ["C", 0.5, 0.8333, 0.366], ["C", 0.5, 0.3333, 0.366], ["C", 0.6667, 0.6667, 0.366], ["C", 0.8333, 0.0, 0.366], ["C", 0.6667, 0.1667, 0.366], ["C", 0.8333, 0.5, 0.366], ["C", 0.0, 0.8333, 0.366], ["C", 0.0, 0.3333, 0.366], ["H", 0.1667, 0.6667, 0.3426], ["H", 0.3333, 0.0, 0.3426], ["H", 0.1667, 0.1667, 0.3426], ["H", 0.3333, 0.5, 0.3426], ["H", 0.5, 0.8333, 0.3426], ["H", 0.5, 0.3333, 0.3426], ["H", 0.6667, 0.6667, 0.3426], ["H", 0.8333, 0.0, 0.3426], ["H", 0.6667, 0.1667, 0.3426], ["H", 0.8333, 0.5, 0.3426], ["H", 0.0, 0.8333, 0.3426], ["H", 0.0, 0.3333, 0.3426], ["Si", 1.0, 0.5035, 0.9991], ["Si", 0.1676, 0.8299, 0.9989], ["Si", 0.9976, 0.9969, 0.9973], ["Si", 0.164, 0.3359, 0.9985], ["Si", 0.3376, 0.663, 0.0001], ["Si", 0.3331, 0.1659, 0.0077], ["Si", 0.4992, 0.4949, 0.9995], ["Si", 0.6665, 0.8346, 0.9978], ["Si", 0.4982, 0.9946, 0.9996], ["Si", 0.6639, 0.3239, 0.9995], ["Si", 0.8219, 0.6564, 0.9985], ["Si", 0.8384, 0.1725, 0.9996], ["C", 0.1697, 0.6669, 0.0135], ["C", 0.3322, 0.9979, 0.0136], ["C", 0.164, 0.1652, 0.0121], ["C", 0.3331, 0.4951, 0.0139], ["C", 0.5009, 0.8319, 0.0139], ["C", 0.5009, 0.3309, 0.0147], ["C", 0.6629, 0.6657, 0.013], ["C", 0.8354, 0.0007, 0.0124], ["C", 0.6653, 0.1608, 0.0139], ["C", 0.8291, 0.4953, 0.0134], ["C", 0.9968, 0.8287, 0.0113], ["C", 0.002, 0.3375, 0.014], ["Si", 0.1669, 0.6663, 0.0548], ["Si", 0.3333, 0.9989, 0.0559], ["Si", 0.1651, 0.1665, 0.0553], ["Si", 0.3332, 0.4996, 0.0549], ["Si", 0.5009, 0.8332, 0.0549], ["Si", 0.501, 0.3338, 0.0561], ["Si", 0.6659, 0.6671, 0.0546], ["Si", 0.8334, 0.9996, 0.0543], ["Si", 0.667, 0.1656, 0.055], ["Si", 0.8328, 0.4991, 0.0547], ["Si", 0.9985, 0.8319, 0.054], ["Si", 0.0005, 0.3348, 0.0549], ["C", 0.1667, 0.5, 0.0689], ["C", 0.3333, 0.8333, 0.0689], ["C", 0.1667, 1.0, 0.0689], ["C", 0.3333, 0.3333, 0.0689], ["C", 0.5, 0.6667, 0.0689], ["C", 0.5, 0.1667, 0.0689], ["C", 0.6667, 0.5, 0.0689], ["C", 0.8333, 0.8333, 0.0689], ["C", 0.6667, 1.0, 0.0689], ["C", 0.8333, 0.3333, 0.0689], ["C", 0.0, 0.6667, 0.0689], ["C", 0.0, 0.1667, 0.0689], ["Si", 0.1667, 0.5, 0.1104], ["Si", 0.3333, 0.8333, 0.1104], ["Si", 0.1667, 1.0, 0.1104], ["Si", 0.3333, 0.3333, 0.1104], ["Si", 0.5, 0.6667, 0.1104], ["Si", 0.5, 0.1667, 0.1104], ["Si", 0.6667, 0.5, 0.1104], ["Si", 0.8333, 0.8333, 0.1104], ["Si", 0.6667, 1.0, 0.1104], ["Si", 0.8333, 0.3333, 0.1104], ["Si", 0.0, 0.6667, 0.1104], ["Si", 0.0, 0.1667, 0.1104], ["C", 0.1667, 0.6667, 0.1242], ["C", 0.3333, 0.0, 0.1242], ["C", 0.1667, 0.1667, 0.1242], ["C", 0.3333, 0.5, 0.1242], ["C", 0.5, 0.8333, 0.1242], ["C", 0.5, 0.3333, 0.1242], ["C", 0.6667, 0.6667, 0.1242], ["C", 0.8333, 0.0, 0.1242], ["C", 0.6667, 0.1667, 0.1242], ["C", 0.8333, 0.5, 0.1242], ["C", 0.0, 0.8333, 0.1242], ["C", 0.0, 0.3333, 0.1242], ["Si", 0.1667, 0.6667, 0.1655], ["Si", 0.3333, 0.0, 0.1655], ["Si", 0.1667, 0.1667, 0.1655], ["Si", 0.3333, 0.5, 0.1655], ["Si", 0.5, 0.8333, 0.1655], ["Si", 0.5, 0.3333, 0.1655], ["Si", 0.6667, 0.6667, 0.1655], ["Si", 0.8333, 0.0, 0.1655], ["Si", 0.6667, 0.1667, 0.1655], ["Si", 0.8333, 0.5, 0.1655], ["Si", 0.0, 0.8333, 0.1655], ["Si", 0.0, 0.3333, 0.1655], ["C", 1.0, 0.5, 0.1792], ["C", 0.1667, 0.8333, 0.1792], ["C", 0.0, 0.0, 0.1792], ["C", 0.1667, 0.3333, 0.1792], ["C", 0.3333, 0.6667, 0.1792], ["C", 0.3333, 0.1667, 0.1792], ["C", 0.5, 0.5, 0.1792], ["C", 0.6667, 0.8333, 0.1792], ["C", 0.5, 1.0, 0.1792], ["C", 0.6667, 0.3333, 0.1792], ["C", 0.8333, 0.6667, 0.1792], ["C", 0.8333, 0.1667, 0.1792], ["Si", 1.0, 0.5, 0.2207], ["Si", 0.1667, 0.8333, 0.2207], ["Si", 0.0, 0.0, 0.2207], ["Si", 0.1667, 0.3333, 0.2207], ["Si", 0.3333, 0.6667, 0.2207], ["Si", 0.3333, 0.1667, 0.2207], ["Si", 0.5, 0.5, 0.2207], ["Si", 0.6667, 0.8333, 0.2207], ["Si", 0.5, 1.0, 0.2207], ["Si", 0.6667, 0.3333, 0.2207], ["Si", 0.8333, 0.6667, 0.2207], ["Si", 0.8333, 0.1667, 0.2207], ["C", 0.1667, 0.6667, 0.2345], ["C", 0.3333, 0.0, 0.2345], ["C", 0.1667, 0.1667, 0.2345], ["C", 0.3333, 0.5, 0.2345], ["C", 0.5, 0.8333, 0.2345], ["C", 0.5, 0.3333, 0.2345], ["C", 0.6667, 0.6667, 0.2345], ["C", 0.8333, 0.0, 0.2345], ["C", 0.6667, 0.1667, 0.2345], ["C", 0.8333, 0.5, 0.2345], ["C", 0.0, 0.8333, 0.2345], ["C", 0.0, 0.3333, 0.2345], ["H", 0.1667, 0.6667, 0.258], ["H", 0.3333, 0.0, 0.258], ["H", 0.1667, 0.1667, 0.258], ["H", 0.3333, 0.5, 0.258], ["H", 0.5, 0.8333, 0.258], ["H", 0.5, 0.3333, 0.258], ["H", 0.6667, 0.6667, 0.258], ["H", 0.8333, 0.0, 0.258], ["H", 0.6667, 0.1667, 0.258], ["H", 0.8333, 0.5, 0.258], ["H", 0.0, 0.8333, 0.258], ["H", 0.0, 0.3333, 0.258], ["N", 0.9063, 0.5496, 0.9013], ["Dy", 0.0268, 0.3794, 0.6677], ["N", 0.9141, 0.8455, 0.9088], ["Dy", 0.6552, 0.423, 0.9266], ["O", 0.3231, 0.157, 0.6357], ["O", 0.2329, 0.8774, 0.8937], ["O", 0.3654, 0.5873, 0.7835], ["Dy", 0.4872, 0.6342, 0.6684], ["N", 0.5002, 0.0052, 0.6407], ["Si", 0.9838, 0.0099, 0.9254], ["N", 0.6779, 0.3492, 0.6377], ["O", 0.8751, 0.711, 0.7001], ["O", 0.2539, 0.4723, 0.6887], ["O", 0.4729, 0.6485, 0.8473], ["Dy", 0.3252, 0.5454, 0.735], ["N", 0.4241, 0.1197, 0.7527], ["O", 0.666, 0.3361, 0.7007], ["O", 0.737, 0.2652, 0.9115], ["Dy", 0.4421, 0.1574, 0.8016], ["Si", 0.9041, 0.058, 0.7094], ["O", 0.7606, 0.527, 0.847], ["O", 0.3672, 0.0356, 0.8423], ["O", 0.5273, 0.8797, 0.9056], ["Dy", 0.2552, 0.2744, 0.6651], ["O", 0.851, 0.6956, 0.6373], ["O", 0.9844, 0.3267, 0.8754], ["Dy", 0.2811, 0.1136, 0.876], ["O", 0.1477, 0.3413, 0.6339], ["O", 0.8825, 0.2002, 0.7], ["Dy", 0.3201, 0.7867, 0.931], ["O", 0.9945, 0.5153, 0.6372], ["O", 0.2648, 0.7277, 0.7488], ["O", 0.726, 0.512, 0.7506], ["O", 0.6421, 0.3001, 0.9648], ["O", 0.0686, 0.0978, 0.6985], ["O", 0.5366, 0.5941, 0.7175], ["Si", 0.7697, 0.0336, 0.7641], ["Dy", 0.2043, 0.088, 0.7395], ["Dy", 0.2725, 0.3488, 0.8], ["O", 0.0153, 0.862, 0.7532], ["O", 0.4799, 0.9784, 0.9643], ["Dy", 0.2102, 0.4923, 0.8618], ["O", 0.8076, 0.0602, 0.7994], ["Dy", 0.5609, 0.7389, 0.8045], ["O", 0.5071, 0.3903, 0.8075], ["O", 0.1258, 0.1377, 0.9082], ["O", 0.6876, 0.2325, 0.8167], ["O", 0.6411, 0.8669, 0.7582], ["Dy", 0.4053, 0.8698, 0.8609], ["Dy", 0.7833, 0.5361, 0.7983], ["O", 0.9783, 0.5074, 0.7002], ["Dy", 0.0572, 0.7049, 0.7299], ["Dy", 0.6774, 0.7831, 0.9172], ["O", 0.1555, 0.8402, 0.6363], ["Dy", 0.7578, 0.7327, 0.7384], ["O", 0.5522, 0.5548, 0.9064], ["O", 0.7606, 0.7341, 0.7919], ["O", 0.9651, 0.5109, 0.767], ["O", 0.8556, 0.0507, 0.9154], ["Dy", 0.0033, 0.9084, 0.8016], ["O", 0.6564, 0.8258, 0.6386], ["O", 0.8464, 0.186, 0.6372], ["Dy", 0.9564, 0.1117, 0.8696], ["O", 0.2809, 0.3161, 0.8542], ["Dy", 0.8247, 0.3518, 0.7331], ["O", 0.6706, 0.8464, 0.9622], ["Dy", 0.3373, 0.4741, 0.935], ["N", 0.2244, 0.5609, 0.9092], ["O", 0.0067, 0.0028, 0.9611], ["O", 0.4964, 0.8745, 0.6953], ["Si", 0.6926, 0.0836, 0.821], ["O", 0.3656, 0.225, 0.6981], ["Dy", 0.6697, 0.0759, 0.9359], ["O", 0.2939, 0.3371, 0.7497], ["O", 0.1956, 0.8824, 0.6989], ["O", 0.0007, 0.5246, 0.9639], ["O", 0.2049, 0.1145, 0.7914], ["O", 0.3359, 0.6692, 0.6375], ["Dy", 0.8135, 0.52, 0.668], ["O", 0.5353, 0.9382, 0.8139], ["Dy", 0.5093, 0.2007, 0.6648], ["Dy", 0.1542, 0.6135, 0.7969], ["O", 0.5171, 0.2909, 0.8855], ["O", 0.9219, 0.0744, 0.7475], ["O", 0.4987, 0.4712, 0.9646], ["O", 0.3522, 0.655, 0.9648], ["O", 0.1812, 0.8339, 0.9634], ["Dy", 0.5299, 0.4715, 0.8584], ["O", 0.7028, 0.1293, 0.7525], ["O", 0.1574, 0.3367, 0.9631], ["O", 0.0064, 0.7128, 0.813], ["O", 0.0361, 0.9682, 0.8493], ["N", 0.4717, 0.4687, 0.6415], ["Dy", 0.0171, 0.8816, 0.6683], ["O", 0.0109, 0.0252, 0.6366], ["O", 0.851, 0.1946, 0.9647], ["O", 0.1201, 0.4146, 0.8154], ["Dy", 0.7771, 0.3406, 0.8675], ["Dy", 0.9879, 0.397, 0.9248], ["Dy", 0.6917, 0.0099, 0.6647], ["O", 0.7983, 0.6367, 0.963], ["Dy", 0.463, 0.942, 0.7394], ["O", 0.2075, 0.6886, 0.8447], ["Dy", 0.012, 0.7337, 0.8649], ["Dy", 0.5115, 0.3601, 0.7321], ["O", 0.7383, 0.0747, 0.8543], ["Dy", 0.9846, 0.7168, 0.9357], ["Dy", 0.3117, 0.8259, 0.6649]]}, "structure_after_r2scan": {"lattice_angstrom": [[9.228, 5.328, 0.0], [-9.228, 5.328, 0.0], [0.0, 0.0, 45.632]], "sites_fractional": [["Si", 0.9957, 0.5023, 0.601], ["Si", 0.165, 0.8355, 0.6004], ["Si", 0.0021, 0.0076, 0.6019], ["Si", 0.1655, 0.3364, 0.5988], ["Si", 0.3344, 0.665, 0.6014], ["Si", 0.3296, 0.1641, 0.5991], ["Si", 0.5021, 0.492, 0.6009], ["Si", 0.6631, 0.8291, 0.6019], ["Si", 0.5002, 0.0027, 0.6032], ["Si", 0.6604, 0.3439, 0.5996], ["Si", 0.8373, 0.6744, 0.6017], ["Si", 0.8339, 0.1744, 0.6018], ["C", 0.1665, 0.667, 0.5881], ["C", 0.3333, 0.9991, 0.587], ["C", 0.1655, 0.1693, 0.5862], ["C", 0.3369, 0.5012, 0.5874], ["C", 0.4997, 0.8347, 0.588], ["C", 0.4935, 0.3296, 0.5845], ["C", 0.6665, 0.6656, 0.5879], ["C", 0.8305, 0.0018, 0.589], ["C", 0.6656, 0.1727, 0.5886], ["C", 0.8331, 0.5057, 0.5868], ["C", 0.0008, 0.8394, 0.5872], ["C", 0.9985, 0.3371, 0.5866], ["Si", 0.1668, 0.6666, 0.5459], ["Si", 0.3337, 0.9996, 0.5456], ["Si", 0.1663, 0.1666, 0.5451], ["Si", 0.3349, 0.5004, 0.5456], ["Si", 0.4998, 0.8337, 0.5461], ["Si", 0.4987, 0.3326, 0.5443], ["Si", 0.6666, 0.6664, 0.5459], ["Si", 0.8327, 0.0001, 0.5463], ["Si", 0.6662, 0.1678, 0.5462], ["Si", 0.8335, 0.5011, 0.5455], ["Si", 1.0, 0.8346, 0.5457], ["Si", 0.9991, 0.3339, 0.5453], ["C", 0.1667, 0.5, 0.5317], ["C", 0.3333, 0.8333, 0.5317], ["C", 0.1667, 1.0, 0.5317], ["C", 0.3333, 0.3333, 0.5317], ["C", 0.5, 0.6667, 0.5317], ["C", 0.5, 0.1667, 0.5317], ["C", 0.6667, 0.5, 0.5317], ["C", 0.8333, 0.8333, 0.5317], ["C", 0.6667, 1.0, 0.5317], ["C", 0.8333, 0.3333, 0.5317], ["C", 0.0, 0.6667, 0.5317], ["C", 0.0, 0.1667, 0.5317], ["Si", 0.1667, 0.5, 0.4902], ["Si", 0.3333, 0.8333, 0.4902], ["Si", 0.1667, 1.0, 0.4902], ["Si", 0.3333, 0.3333, 0.4902], ["Si", 0.5, 0.6667, 0.4902], ["Si", 0.5, 0.1667, 0.4902], ["Si", 0.6667, 0.5, 0.4902], ["Si", 0.8333, 0.8333, 0.4902], ["Si", 0.6667, 1.0, 0.4902], ["Si", 0.8333, 0.3333, 0.4902], ["Si", 0.0, 0.6667, 0.4902], ["Si", 0.0, 0.1667, 0.4902], ["C", 0.1667, 0.6667, 0.4764], ["C", 0.3333, 0.0, 0.4764], ["C", 0.1667, 0.1667, 0.4764], ["C", 0.3333, 0.5, 0.4764], ["C", 0.5, 0.8333, 0.4764], ["C", 0.5, 0.3333, 0.4764], ["C", 0.6667, 0.6667, 0.4764], ["C", 0.8333, 0.0, 0.4764], ["C", 0.6667, 0.1667, 0.4764], ["C", 0.8333, 0.5, 0.4764], ["C", 0.0, 0.8333, 0.4764], ["C", 0.0, 0.3333, 0.4764], ["Si", 0.1667, 0.6667, 0.435], ["Si", 0.3333, 0.0, 0.435], ["Si", 0.1667, 0.1667, 0.435], ["Si", 0.3333, 0.5, 0.435], ["Si", 0.5, 0.8333, 0.435], ["Si", 0.5, 0.3333, 0.435], ["Si", 0.6667, 0.6667, 0.435], ["Si", 0.8333, 0.0, 0.435], ["Si", 0.6667, 0.1667, 0.435], ["Si", 0.8333, 0.5, 0.435], ["Si", 0.0, 0.8333, 0.435], ["Si", 0.0, 0.3333, 0.435], ["C", 1.0, 0.5, 0.4213], ["C", 0.1667, 0.8333, 0.4213], ["C", 0.0, 0.0, 0.4213], ["C", 0.1667, 0.3333, 0.4213], ["C", 0.3333, 0.6667, 0.4213], ["C", 0.3333, 0.1667, 0.4213], ["C", 0.5, 0.5, 0.4213], ["C", 0.6667, 0.8333, 0.4213], ["C", 0.5, 1.0, 0.4213], ["C", 0.6667, 0.3333, 0.4213], ["C", 0.8333, 0.6667, 0.4213], ["C", 0.8333, 0.1667, 0.4213], ["Si", 1.0, 0.5, 0.3798], ["Si", 0.1667, 0.8333, 0.3798], ["Si", 0.0, 0.0, 0.3798], ["Si", 0.1667, 0.3333, 0.3798], ["Si", 0.3333, 0.6667, 0.3798], ["Si", 0.3333, 0.1667, 0.3798], ["Si", 0.5, 0.5, 0.3798], ["Si", 0.6667, 0.8333, 0.3798], ["Si", 0.5, 1.0, 0.3798], ["Si", 0.6667, 0.3333, 0.3798], ["Si", 0.8333, 0.6667, 0.3798], ["Si", 0.8333, 0.1667, 0.3798], ["C", 0.1667, 0.6667, 0.366], ["C", 0.3333, 0.0, 0.366], ["C", 0.1667, 0.1667, 0.366], ["C", 0.3333, 0.5, 0.366], ["C", 0.5, 0.8333, 0.366], ["C", 0.5, 0.3333, 0.366], ["C", 0.6667, 0.6667, 0.366], ["C", 0.8333, 0.0, 0.366], ["C", 0.6667, 0.1667, 0.366], ["C", 0.8333, 0.5, 0.366], ["C", 0.0, 0.8333, 0.366], ["C", 0.0, 0.3333, 0.366], ["H", 0.1667, 0.6667, 0.3426], ["H", 0.3333, 0.0, 0.3426], ["H", 0.1667, 0.1667, 0.3426], ["H", 0.3333, 0.5, 0.3426], ["H", 0.5, 0.8333, 0.3426], ["H", 0.5, 0.3333, 0.3426], ["H", 0.6667, 0.6667, 0.3426], ["H", 0.8333, 0.0, 0.3426], ["H", 0.6667, 0.1667, 0.3426], ["H", 0.8333, 0.5, 0.3426], ["H", 0.0, 0.8333, 0.3426], ["H", 0.0, 0.3333, 0.3426], ["Si", 0.0002, 0.5023, 0.9991], ["Si", 0.1686, 0.8294, 0.9987], ["Si", 0.9988, 0.9964, 0.9977], ["Si", 0.1643, 0.3349, 0.9985], ["Si", 0.3385, 0.6618, 0.0002], ["Si", 0.3339, 0.1655, 0.0075], ["Si", 0.5007, 0.494, 0.9998], ["Si", 0.6673, 0.8344, 0.9981], ["Si", 0.4987, 0.994, 0.9995], ["Si", 0.6641, 0.3226, 0.9997], ["Si", 0.8229, 0.6561, 0.9984], ["Si", 0.8392, 0.1715, 0.9997], ["C", 0.1704, 0.6658, 0.0133], ["C", 0.3326, 0.9974, 0.0135], ["C", 0.1646, 0.1647, 0.0122], ["C", 0.3339, 0.4942, 0.0138], ["C", 0.5011, 0.831, 0.0139], ["C", 0.5015, 0.33, 0.0149], ["C", 0.6642, 0.6655, 0.0129], ["C", 0.8363, 0.0003, 0.0124], ["C", 0.6662, 0.1599, 0.0139], ["C", 0.8297, 0.4949, 0.0132], ["C", 0.9976, 0.8281, 0.0111], ["C", 0.0022, 0.3367, 0.0139], ["Si", 0.167, 0.6661, 0.0546], ["Si", 0.3334, 0.9989, 0.0558], ["Si", 0.1655, 0.1665, 0.0553], ["Si", 0.3332, 0.4993, 0.0549], ["Si", 0.5009, 0.8331, 0.0549], ["Si", 0.5009, 0.3334, 0.0561], ["Si", 0.666, 0.667, 0.0545], ["Si", 0.8335, 0.9995, 0.0542], ["Si", 0.667, 0.1652, 0.0549], ["Si", 0.8327, 0.4988, 0.0546], ["Si", 0.9985, 0.8315, 0.0539], ["Si", 0.0007, 0.3348, 0.0549], ["C", 0.1667, 0.5, 0.0689], ["C", 0.3333, 0.8333, 0.0689], ["C", 0.1667, 1.0, 0.0689], ["C", 0.3333, 0.3333, 0.0689], ["C", 0.5, 0.6667, 0.0689], ["C", 0.5, 0.1667, 0.0689], ["C", 0.6667, 0.5, 0.0689], ["C", 0.8333, 0.8333, 0.0689], ["C", 0.6667, 1.0, 0.0689], ["C", 0.8333, 0.3333, 0.0689], ["C", 0.0, 0.6667, 0.0689], ["C", 0.0, 0.1667, 0.0689], ["Si", 0.1667, 0.5, 0.1104], ["Si", 0.3333, 0.8333, 0.1104], ["Si", 0.1667, 1.0, 0.1104], ["Si", 0.3333, 0.3333, 0.1104], ["Si", 0.5, 0.6667, 0.1104], ["Si", 0.5, 0.1667, 0.1104], ["Si", 0.6667, 0.5, 0.1104], ["Si", 0.8333, 0.8333, 0.1104], ["Si", 0.6667, 1.0, 0.1104], ["Si", 0.8333, 0.3333, 0.1104], ["Si", 0.0, 0.6667, 0.1104], ["Si", 0.0, 0.1667, 0.1104], ["C", 0.1667, 0.6667, 0.1242], ["C", 0.3333, 0.0, 0.1242], ["C", 0.1667, 0.1667, 0.1242], ["C", 0.3333, 0.5, 0.1242], ["C", 0.5, 0.8333, 0.1242], ["C", 0.5, 0.3333, 0.1242], ["C", 0.6667, 0.6667, 0.1242], ["C", 0.8333, 0.0, 0.1242], ["C", 0.6667, 0.1667, 0.1242], ["C", 0.8333, 0.5, 0.1242], ["C", 0.0, 0.8333, 0.1242], ["C", 0.0, 0.3333, 0.1242], ["Si", 0.1667, 0.6667, 0.1655], ["Si", 0.3333, 0.0, 0.1655], ["Si", 0.1667, 0.1667, 0.1655], ["Si", 0.3333, 0.5, 0.1655], ["Si", 0.5, 0.8333, 0.1655], ["Si", 0.5, 0.3333, 0.1655], ["Si", 0.6667, 0.6667, 0.1655], ["Si", 0.8333, 0.0, 0.1655], ["Si", 0.6667, 0.1667, 0.1655], ["Si", 0.8333, 0.5, 0.1655], ["Si", 0.0, 0.8333, 0.1655], ["Si", 0.0, 0.3333, 0.1655], ["C", 1.0, 0.5, 0.1792], ["C", 0.1667, 0.8333, 0.1792], ["C", 0.0, 0.0, 0.1792], ["C", 0.1667, 0.3333, 0.1792], ["C", 0.3333, 0.6667, 0.1792], ["C", 0.3333, 0.1667, 0.1792], ["C", 0.5, 0.5, 0.1792], ["C", 0.6667, 0.8333, 0.1792], ["C", 0.5, 1.0, 0.1792], ["C", 0.6667, 0.3333, 0.1792], ["C", 0.8333, 0.6667, 0.1792], ["C", 0.8333, 0.1667, 0.1792], ["Si", 1.0, 0.5, 0.2207], ["Si", 0.1667, 0.8333, 0.2207], ["Si", 0.0, 0.0, 0.2207], ["Si", 0.1667, 0.3333, 0.2207], ["Si", 0.3333, 0.6667, 0.2207], ["Si", 0.3333, 0.1667, 0.2207], ["Si", 0.5, 0.5, 0.2207], ["Si", 0.6667, 0.8333, 0.2207], ["Si", 0.5, 1.0, 0.2207], ["Si", 0.6667, 0.3333, 0.2207], ["Si", 0.8333, 0.6667, 0.2207], ["Si", 0.8333, 0.1667, 0.2207], ["C", 0.1667, 0.6667, 0.2345], ["C", 0.3333, 0.0, 0.2345], ["C", 0.1667, 0.1667, 0.2345], ["C", 0.3333, 0.5, 0.2345], ["C", 0.5, 0.8333, 0.2345], ["C", 0.5, 0.3333, 0.2345], ["C", 0.6667, 0.6667, 0.2345], ["C", 0.8333, 0.0, 0.2345], ["C", 0.6667, 0.1667, 0.2345], ["C", 0.8333, 0.5, 0.2345], ["C", 0.0, 0.8333, 0.2345], ["C", 0.0, 0.3333, 0.2345], ["H", 0.1667, 0.6667, 0.258], ["H", 0.3333, 0.0, 0.258], ["H", 0.1667, 0.1667, 0.258], ["H", 0.3333, 0.5, 0.258], ["H", 0.5, 0.8333, 0.258], ["H", 0.5, 0.3333, 0.258], ["H", 0.6667, 0.6667, 0.258], ["H", 0.8333, 0.0, 0.258], ["H", 0.6667, 0.1667, 0.258], ["H", 0.8333, 0.5, 0.258], ["H", 0.0, 0.8333, 0.258], ["H", 0.0, 0.3333, 0.258], ["N", 0.9195, 0.5463, 0.9003], ["Dy", 0.0319, 0.3744, 0.6675], ["N", 0.9197, 0.8445, 0.9093], ["Dy", 0.656, 0.4191, 0.9274], ["O", 0.3248, 0.1562, 0.6351], ["O", 0.2393, 0.8711, 0.8925], ["O", 0.3699, 0.5702, 0.7833], ["Dy", 0.4883, 0.6135, 0.6685], ["N", 0.5046, 0.004, 0.6413], ["Si", 0.9873, 0.0082, 0.9259], ["N", 0.632, 0.3828, 0.6362], ["O", 0.8795, 0.6953, 0.7], ["O", 0.2604, 0.4545, 0.6878], ["O", 0.4746, 0.6314, 0.8467], ["Dy", 0.3323, 0.5303, 0.7351], ["N", 0.4292, 0.1055, 0.7514], ["O", 0.6722, 0.3219, 0.698], ["O", 0.7401, 0.2641, 0.9109], ["Dy", 0.4479, 0.1468, 0.8017], ["Si", 0.9069, 0.0399, 0.7086], ["O", 0.7506, 0.5007, 0.8467], ["O", 0.3877, 0.0396, 0.8436], ["O", 0.5321, 0.8779, 0.9053], ["Dy", 0.2235, 0.2312, 0.666], ["O", 0.8533, 0.6907, 0.6377], ["O", 0.9976, 0.3217, 0.8762], ["Dy", 0.2845, 0.1047, 0.8774], ["O", 0.1613, 0.3414, 0.6343], ["O", 0.8962, 0.1858, 0.6987], ["Dy", 0.3251, 0.7836, 0.9313], ["O", 0.98, 0.5001, 0.6374], ["O", 0.2737, 0.7138, 0.7482], ["O", 0.729, 0.4909, 0.7495], ["O", 0.6429, 0.2961, 0.9649], ["O", 0.0698, 0.0694, 0.6994], ["O", 0.5412, 0.5782, 0.7159], ["Si", 0.7709, 0.015, 0.763], ["Dy", 0.2057, 0.0701, 0.7411], ["Dy", 0.2757, 0.3337, 0.8009], ["O", 0.0173, 0.8422, 0.7533], ["O", 0.4821, 0.9772, 0.9641], ["Dy", 0.2202, 0.4878, 0.8622], ["O", 0.8111, 0.0454, 0.798], ["Dy", 0.5635, 0.7236, 0.8046], ["O", 0.5094, 0.3759, 0.8061], ["O", 0.1291, 0.1345, 0.9082], ["O", 0.6938, 0.2217, 0.8131], ["O", 0.641, 0.8485, 0.7575], ["Dy", 0.4138, 0.8651, 0.8615], ["Dy", 0.7812, 0.5156, 0.7993], ["O", 0.9803, 0.4954, 0.7], ["Dy", 0.0659, 0.6909, 0.7303], ["Dy", 0.6835, 0.7812, 0.9183], ["O", 0.161, 0.8351, 0.6365], ["Dy", 0.7629, 0.7145, 0.7392], ["O", 0.5602, 0.5558, 0.9061], ["O", 0.7617, 0.7145, 0.7912], ["O", 0.975, 0.4998, 0.7655], ["O", 0.8603, 0.05, 0.9154], ["Dy", 0.0037, 0.8887, 0.8025], ["O", 0.6522, 0.8141, 0.6386], ["O", 0.8404, 0.1889, 0.638], ["Dy", 0.9661, 0.1057, 0.8699], ["O", 0.2828, 0.3034, 0.8527], ["Dy", 0.8262, 0.3412, 0.7336], ["O", 0.6722, 0.848, 0.9624], ["Dy", 0.3431, 0.4725, 0.9356], ["N", 0.2337, 0.5604, 0.9089], ["O", 0.0108, 0.0042, 0.9614], ["O", 0.5005, 0.8516, 0.6941], ["Si", 0.7, 0.0751, 0.8199], ["O", 0.3672, 0.2156, 0.6963], ["Dy", 0.6728, 0.0745, 0.9361], ["O", 0.2984, 0.3209, 0.7493], ["O", 0.2004, 0.8677, 0.6984], ["O", 0.0013, 0.5219, 0.9636], ["O", 0.2076, 0.0968, 0.7909], ["O", 0.3392, 0.6561, 0.6379], ["Dy", 0.8185, 0.516, 0.6691], ["O", 0.5432, 0.9254, 0.8144], ["Dy", 0.5046, 0.193, 0.6647], ["Dy", 0.1601, 0.5999, 0.797], ["O", 0.4985, 0.2827, 0.8907], ["O", 0.9204, 0.0478, 0.7462], ["O", 0.5038, 0.47, 0.9648], ["O", 0.3551, 0.6518, 0.9648], ["O", 0.1833, 0.8319, 0.963], ["Dy", 0.5303, 0.458, 0.8602], ["O", 0.7095, 0.1129, 0.75], ["O", 0.1587, 0.3374, 0.9629], ["O", 0.0055, 0.693, 0.8134], ["O", 0.0424, 0.9579, 0.8487], ["N", 0.5171, 0.456, 0.6389], ["Dy", 0.0188, 0.8667, 0.6683], ["O", 0.0175, 0.0258, 0.638], ["O", 0.8534, 0.194, 0.9646], ["O", 0.1226, 0.4029, 0.8153], ["Dy", 0.7988, 0.3378, 0.8679], ["Dy", 0.9961, 0.3922, 0.926], ["Dy", 0.6949, 0.9981, 0.6647], ["O", 0.8002, 0.6359, 0.9626], ["Dy", 0.4689, 0.9256, 0.7386], ["O", 0.2165, 0.6824, 0.844], ["Dy", 0.0297, 0.7283, 0.8658], ["Dy", 0.5105, 0.3388, 0.7322], ["O", 0.7526, 0.0778, 0.853], ["Dy", 0.9872, 0.711, 0.9358], ["Dy", 0.3185, 0.8177, 0.6644]]}, "definitions": "The barrier for holes is the channel's valence edge less the insulator's, and that for electrons is the insulator's conduction edge less the channel's. By our own rule, the glass's valence edge passes over one filled level for every 20 anions, which in oxides usually puts it 0.2 to 0.7 eV under the highest, and with nitrogen can put it further. Its conduction edge passes over up to as many empty levels that are spread over fewer than ten atoms.", "run_times": ["r²SCAN and HSE06 on the channel's crystal in our DFT code (8 atoms): 8 s on 16 vCPUs (Intel Xeon).", "melt, quench and vibrations of the glass with PET-MAD, 6 runs (99 atoms): 1,351 to 1,722 s each on 4 vCPUs (AMD EPYC).", "r²SCAN relaxation of the glass in our DFT code, 6 runs (99 atoms): 320 to 994 s each on 16 vCPUs (Intel Xeon).", "levels of the glass in our DFT code, once with HSE06 and twice with dielectric-dependent PBE0, 6 runs (99 atoms): 494 to 2,097 s each on 16 vCPUs (Intel Xeon).", "melt and quench of the insulator on the channel with PET-MAD, 10 runs (276 atoms): 872 to 1,793 s each on 16 vCPUs (AMD EPYC, Intel Xeon).", "r²SCAN relaxation of the stack in our DFT code, 10 runs (372 atoms): 273 to 887 s each on 16 vCPUs (AMD EPYC, Intel Xeon)."]}